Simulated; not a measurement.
{"formula": "C10H10S8", "space_group": "P-1", "property": "Bader charges", "method": {"name": "r²SCAN+rVV10, with Bader's analysis of the density", "program": "our DFT code", "known_error": "In our tests on over 100 crystals, our DFT code's and VASP's mean charges of an element differed by 0.01 e in the median, and by about 0.3 e at most, in perchlorates, where our DFT code's match a calculation with all the electrons."}, "notes": ["Sites are numbered by element in the order of the structure's list, and are given only where an element's atoms differ by 0.05 e or more.", "A Bader charge is not an oxidation state: in a salt it's usually smaller, and in an alloy it also counts how the atoms share the space.", "Our own script averages the atoms' charges, and gives any maximum of the density on a bond between two like atoms of a non-metal or metalloid to those atoms."], "caution": "The crystal's structure or ground state is in some doubt; see the notes after the results.", "values": {"mean_charges_e": {"C": -0.22, "H": 0.07, "S": 0.19}, "charges_of_unlike_sites_e": {"C1": -0.32, "C2": -0.15, "C3": -0.28, "C4": -0.08, "C5": -0.28, "C6": -0.08, "C7": -0.3, "C8": -0.14, "C9": -0.32, "C10": -0.27, "S1": 0.22, "S2": 0.13, "S3": 0.19, "S4": 0.25, "S5": 0.13, "S6": 0.21, "S7": 0.26, "S8": 0.15}, "mean_basin_volumes_Å3": {"C": 10.0, "H": 6.5, "S": 25.3}}, "structure": {"cell": {"a": 7.623, "b": 8.104, "c": 12.983, "alpha": 106.35, "beta": 98.98, "gamma": 98.73}, "sites": [["C", "2i", 0.0489, 0.3157, 0.3114], ["C", "2i", 0.0582, 0.0687, 0.9016], ["C", "2i", 0.0971, 0.7609, 0.6592], ["C", "2i", 0.1124, 0.296, 0.5381], ["C", "2i", 0.2285, 0.6696, 0.8233], ["C", "2i", 0.2816, 0.2811, 0.4923], ["C", "2i", 0.3319, 0.6843, 0.9216], ["C", "2i", 0.3438, 0.8366, 0.3177], ["C", "2i", 0.4026, 0.2386, 0.9104], ["C", "2i", 0.448, 0.6991, 0.1227], ["H", "2i", 0.0782, 0.9814, 0.1495], ["H", "2i", 0.0503, 0.1601, 0.9796], ["H", "2i", 0.0861, 0.4285, 0.5561], ["H", "2i", 0.1167, 0.9589, 0.913], ["H", "2i", 0.1277, 0.2601, 0.6135], ["H", "2i", 0.2026, 0.8118, 0.2751], ["H", "2i", 0.3088, 0.1494, 0.4801], ["H", "2i", 0.3461, 0.8269, 0.4], ["H", "2i", 0.3973, 0.377, 0.5495], ["H", "2i", 0.4161, 0.9657, 0.3215], ["S", "2i", 0.0046, 0.425, 0.2132], ["S", "2i", 0.0875, 0.856, 0.5545], ["S", "2i", 0.1868, 0.1811, 0.8271], ["S", "2i", 0.2445, 0.6174, 0.0234], ["S", "2i", 0.2774, 0.3304, 0.3625], ["S", "2i", 0.3114, 0.7385, 0.7203], ["S", "2i", 0.4321, 0.2378, 0.0467], ["S", "2i", 0.4559, 0.6673, 0.25]], "relaxed_in": "r²SCAN+rVV10", "starting_structure": "a measured one from the Crystallography Open Database"}, "ground_state": {"method": "r²SCAN+rVV10", "program": "our DFT code", "energy_above_hull_meV_per_atom": 207, "magnetic_order": "none"}, "notes_on_the_results": {"notes": ["The remaining notes are on the crystal's structure and ground state.", "Its volume ends 6% smaller than in the measured structure from which it began. The calculation leaves out thermal and zero-point expansion.", "In our tests on crystals of molecules, so narrow a gap in r²SCAN+rVV10 was typically 25 to 40% narrower than HSE06's, which may itself be too narrow."]}, "run_times": {"this_property": ["Our DFT code, r²SCAN+rVV10 single point with Bader charges (56 atoms, 72 k-points): 35 s on 16 vCPUs (AMD EPYC)."]}}